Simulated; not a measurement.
{"formula": "Sr3SiO", "space_group": "Pnma", "property": "Seebeck coefficient against doping and temperature", "of": {"carriers": "holes"}, "method": {"name": "Boltzmann equation at a constant relaxation time, on HSE06's bands with spin–orbit coupling, as our own script fitted them to its levels and r²SCAN's", "program": "The DFT code and BoltzTraP2 26.3.1", "known_error": "In our tests on 16 doped crystals with gaps under 1 eV in r²SCAN, it missed 66 measured coefficients by 20 μV/K in the median, and nine in ten by under 70. Our checks add no k-points between the lines that a note describes, so a value can occasionally be off by several times what they show, above all where many bands cross near an edge, as in a supercell."}, "notes": ["Each mass is that of one parabolic band with as many holes and the same conductivity or Seebeck coefficient. Those are of the holes alone, and count the undoped crystal's own among them.", "The values without an axis are for grains of all orientations side by side.", "While one sign of carrier conducts, the coefficient depends on how the relaxation time changes with energy, and not on its length. The second set of values has scattering in proportion to the density of states, which in doped crystals missed measurements by more, nearly always falling short, and sometimes had the wrong sign.", "The highest power factor is sought among the dopings of 10¹⁷ to 10²¹ per cm³ that give the coefficient the carriers' own sign, and leave the Fermi level within 0.5 eV of the gap.", "Doping only moves the Fermi level in the static crystal's bands, which is crude at 10²¹ per cm³. Phonon drag and polarons are left out, and whether the crystal can be so doped or so heated isn't calculated."], "caution": "Some of these results are doubtful; see the notes after them.", "structure": {"cell": {"a": 7.099, "b": 10.044, "c": 7.103}, "sites": [["Sr", "4c", 0.0069, 0.25, 0.0559], ["Sr", "8d", 0.2235, 0.0289, 0.7233], ["Si", "4c", 0.4811, 0.25, -0.004], ["O", "4a", 0, 0, 0]], "relaxed_in": "r²SCAN+rVV10", "starting_structure": "a measured one from the Crystallography Open Database"}, "values": {"net_doping_per_cm3": [1e+18, 1e+19, 1e+20, 1e+21], "seebeck_coefficient_microvolt_per_K": {"300 K": [438, 252, null, 25], "600 K": [547, 352, 172, 51], "900 K": [362, 407, 223, 76]}, "seebeck_coefficient_with_scattering_by_density_of_states_microvolt_per_K": {"300 K": [334, 163, null, -9], "600 K": [458, 268, null, -9], "900 K": [null, 321, 147, 3]}, "seebeck_coefficient_by_axis_microvolt_per_K": {"a": {"300 K": [null, null, null, null], "600 K": [null, null, null, null], "900 K": [null, null, null, null]}, "b": {"300 K": [null, null, null, null], "600 K": [null, null, null, null], "900 K": [null, null, null, null]}, "c": {"300 K": [null, null, null, null], "600 K": [null, null, null, null], "900 K": [null, null, null, null]}}, "conductivity_over_relaxation_time_1e18_per_ohm_m_s": {"300 K": [null, null, null, null], "600 K": [null, null, null, null], "900 K": [null, null, null, null]}, "conductivity_over_relaxation_time_by_axis_1e18_per_ohm_m_s": {"a": {"300 K": [null, null, null, null], "600 K": [null, null, null, null], "900 K": [null, null, null, null]}, "b": {"300 K": [null, null, null, null], "600 K": [null, null, null, null], "900 K": [null, null, null, null]}, "c": {"300 K": [null, null, null, null], "600 K": [null, null, null, null], "900 K": [null, null, null, null]}}, "undoped_seebeck_coefficient_microvolt_per_K": {"600 K": null, "900 K": null}, "undoped_seebeck_coefficient_with_scattering_by_density_of_states_microvolt_per_K": {"600 K": null, "900 K": null}, "undoped_seebeck_coefficient_by_axis_microvolt_per_K": {"a": {"600 K": null, "900 K": null}, "b": {"600 K": null, "900 K": null}, "c": {"600 K": null, "900 K": null}}, "undoped_conductivity_over_relaxation_time_1e18_per_ohm_m_s": {"600 K": null, "900 K": null}, "undoped_conductivity_over_relaxation_time_by_axis_1e18_per_ohm_m_s": {"a": {"600 K": null, "900 K": null}, "b": {"600 K": null, "900 K": null}, "c": {"600 K": null, "900 K": null}}, "undoped_carriers_of_each_sign_per_cm3": {"600 K": 2.4e+16, "900 K": 5.7e+17}, "fermi_level_below_the_valence_band_top_eV": {"300 K": [-0.05, 0.02, 0.12, 0.37], "600 K": [-0.18, -0.06, 0.09, 0.35], "900 K": [-0.32, -0.16, 0.04, 0.32]}, "conductivity_mass_in_electron_masses": {"300 K": [null, null, null, null], "600 K": [null, null, null, null], "900 K": [null, null, null, null]}, "seebeck_mass_in_electron_masses": {"300 K": [0.65, 0.69, null, 0.84], "600 K": [0.77, 0.77, 0.81, 0.86], "900 K": [0.82, 0.82, 0.84, 0.88]}, "highest_power_factor_over_relaxation_time_1e10_W_per_m_K2_s": {"300 K": null, "600 K": null, "900 K": null}, "doping_at_that_power_factor_per_cm3": {"300 K": null, "600 K": null, "900 K": null}, "seebeck_coefficient_at_that_power_factor_microvolt_per_K": {"300 K": null, "600 K": null, "900 K": null}, "gap_of_these_bands_eV": 0.71}, "ground_state": {"method": "r²SCAN+rVV10", "program": "dft", "energy_above_hull_meV_per_atom": 0, "magnetic_order": "none"}, "notes_on_the_results": {"notes": ["The bands are r²SCAN's, corrected by a fit to HSE06's own levels at 35 k-points. Near the edges the fit misses a point that is left out of it by about 3 meV, on average.", "The bands have a gap of 0.71 eV, against a gap of 0.50 eV in r²SCAN with spin–orbit coupling. HSE06 was made self-consistent on a thin k-mesh, which can widen a narrow gap by about 0.05 eV.", "Within 0.3 eV of their top, the valence bands have maxima at Γ (one valley), at Γ (one valley, 0.02 eV lower) and at Γ (one valley, 0.06 eV lower).", "The sums count the calculated bands' states within 1.2 eV of the band edges, with BoltzTraP2's limit on the Fermi function's argument (fd._FD_XMAX) set to 60. For the second set, our script finds the mean squared velocity at each energy in bins of 0.005 meV, on up to eight randomly shifted k-meshes.", "BoltzTraP2 interpolated the bands from 658 k-points that symmetry leaves distinct, and misses further points near the edges by about 2 meV. The crystal's lattice planes lie up to 10.0 Å apart, so each k-point near a band edge was put on a line of 16 across the zone, at right angles to those planes. As a check, the sums were repeated with lines of half as many, and with a Fourier series that is smoother from one line to the next, each time with other random shifts. That changes the given tables of Seebeck coefficients and conductivities by 5% or less, with a coefficient's size taken as at least 86 μV/K and at most 500. Any that it changes by over 5%, or doesn't give, is null, as is an axis's coefficient wherever its conductivity is. So is any mass or power factor that rests on one, or itself changes by over 10%, or whose best doping isn't settled.", "The undoped crystal's own electrons and holes change the coefficient by 10 μV/K or more up to 10¹⁸ per cm³ at 900 K, and the second set's often at heavier doping and lower temperature too. Those values hang on the gap, and on giving electrons and holes the same relaxation time.", "The undoped values hang on the gap, and the coefficient above all on the assumption that electrons and holes have the same relaxation time. At 600 K they hold only for a perfect crystal, since a real one's defects can outnumber so few carriers. At 300 K so few carriers cross the gap that they aren't given.", "The remaining notes are on the crystal's structure and ground state.", "In r²SCAN+rVV10, a gap as narrow as this crystal's is often half the real one, or less."]}, "run_times": {"this_property": ["r²SCAN single point, 2 runs (20 atoms): 18 s (24 k-points) and 39 s (72 k-points) on 4 vCPUs.", "r²SCAN single point with band energies (20 atoms, 54 k-points, bands at 74 k-points): 26 s on 16 vCPUs (AMD EPYC).", "r²SCAN single point with band energies (20 atoms, 54 k-points, bands at 5 k-points): 11 s on 4 vCPUs (AMD EPYC).", "r²SCAN+SOC single point with band energies, 12 runs (20 atoms, 36 k-points): from 78 s (bands at 5 k-points) to 20 min (bands at 83 k-points) on 16 vCPUs, summing to 88 min.", "Gaussian-process model of a hybrid's correction to the bands, 3 runs: 1 to 2 s each on 4 vCPUs, summing to 5 s.", "HSE06+SOC single point with band energies, 3 runs (20 atoms, 8 k-points, light settings): from 13 min (bands at 9 k-points) to 22 min (bands at 12 k-points) on 32 vCPUs, summing to 50 min.", "BoltzTraP2, band interpolation and Boltzmann transport, 3 runs (20 atoms, 17 bands): from 20 s to 31 s (both of those: 658 irreducible k-points) on 4 vCPUs (Intel Xeon), summing to 72 s.", "BoltzTraP2, band interpolation and search for valleys (20 atoms, 17 bands, 168 irreducible k-points): 5 s on 4 vCPUs (Intel Xeon).", "Together these used 51 vCPU-hours."]}}